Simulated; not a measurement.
{"formula": "Cs2Np3O8(SeO3)2", "space_group": "P-1", "property": "Mössbauer parameters", "of": {"nucleus": "237Np"}, "method": {"name": "r²SCAN", "program": "dft", "known_error": "In our tests its isomer shifts missed 6 measured ones by 6 mm/s on average, of a range of 92."}, "notes": ["The parameters are for atoms at rest. They are calculated with harder PAW data than usual. Velocities are for the γ ray of 59.54 keV. They are calculated without the U, on the structure and in the magnetic order that r²SCAN+U gave. The coupling is eQVzz, for the ground level's tabulated quadrupole moment Q of +3886 mb (Stone, IAEA, INDC(NDS)-0833, 2021). A site's number counts its element's sites in the structure's order.", "The isomer shift is against NpAl₂, from the density at the nucleus by a straight line that is fitted to the measured shifts of 6 sites. So few sites, of which only one is in a metal, make the known error itself unsure. The one of Np(VI) was missed by 16 mm/s when it was left out of the fit. We haven't compared this nucleus's calculated couplings with measured ones.", "Spin–orbit coupling is left out, which can move the gradients at and beside Np. In our tests it moved some heavy elements' by next to nothing, and Bi's in Bi₂Se₃ by over half.", "The gradients are those of the magnetic state, whose order, uneven filling of the orbitals or slight distortion can give a site a gradient or an asymmetry that the structure's symmetry forbids.", "The remaining notes are on the crystal's structure and ground state.", "The ground state's moments on neptunium are the spins alone, without the orbital moments that spin–orbit coupling brings. The real moments on neptunium, and their order, may be quite different, or they may vanish.", "With spin–orbit coupling a gap in r²SCAN+U is usually too narrow, so it needn't be nearer the real one than the gap without.", "r²SCAN+U can choose the wrong magnetic order, or give one to a crystal that really has none."], "caution": "The crystal's structure or ground state is in some doubt; see the notes after the results.", "values": {"sites": {"Np1": {"isomer_shift_mm_per_s": -47, "quadrupole_coupling_mm_per_s": null}, "Np2": {"isomer_shift_mm_per_s": -48, "quadrupole_coupling_mm_per_s": null}}, "mean_isomer_shift_mm_per_s": -48}, "structure": {"cell": {"a": 6.92, "b": 7.72, "c": 8.672, "alpha": 112.11, "beta": 99.17, "gamma": 100.64}, "sites": [["Cs", "2i", 0.2902, 0.6533, 0.1927], ["Np", "1a", 0, 0, 0], ["Np", "2i", 0.4057, 0.8099, 0.7754], ["Se", "2i", 0.1446, 0.3196, 0.4423], ["O", "2i", 0.0289, 0.7381, 0.7477], ["O", "2i", 0.0539, 0.1771, 0.9162], ["O", "2i", 0.2359, 0.5604, 0.4994], ["O", "2i", 0.3157, 0.9794, 0.0238], ["O", "2i", 0.3209, 0.2214, 0.355], ["O", "2i", 0.3713, 0.9824, 0.6918], ["O", "2i", 0.4299, 0.6261, 0.8492]], "relaxed_in": "r²SCAN+U (U = 1 eV on Np)", "starting_structure": "a guess, made by putting other elements into another crystal's structure, and relaxing or resizing it with learned potentials"}, "ground_state": {"method": "r²SCAN+U", "program": "dft", "energy_above_hull_meV_per_atom": 0, "magnetic_order": "ferrimagnetic", "kind_of_order_is_decided_in_this_method": false}, "notes_on_the_results": {"notes": ["At Np1 the calculation gives a quadrupole coupling eQVzz of −200.00 mm/s, from Vzz = −102 at 89° to its shortest bond (to O) and η = 0.79, with Vzz in 10²¹ V/m².", "At Np2 the calculation gives a quadrupole coupling eQVzz of +211.72 mm/s, from Vzz = +108 towards a neighbouring O and η = 0.27, with Vzz in 10²¹ V/m².", "No quadrupole coupling is given as a value, since the f shell may be partly filled, and this calculation can't be relied on for which of its orbitals are filled.", "No hyperfine field is given, since at Np it usually comes mostly from the 5f electrons' orbital moment, which needs spin–orbit coupling.", "The remaining notes are on the crystal's structure and ground state.", "The magnetic order is undecided, since the lowest states are too close to rank with confidence.", "The electrons with a U may settle in several states, and this is the lowest that a search found in this cell."]}, "run_times": {"this_property": ["r²SCAN single point, 2 runs (21 atoms, spin-polarised): 2.1 min (36 k-points) and 3.8 min (96 k-points) on 16 vCPUs (Intel Xeon).", "r²SCAN single point with electric field gradients (21 atoms, 96 k-points, spin-polarised, 800 eV cutoff): 5.7 min on 16 vCPUs (Intel Xeon).", "Together these used 3.1 vCPU-hours."]}}